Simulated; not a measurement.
{"property": "capture of carriers at a defect's level", "host": "Hf₀.₅Zr₀.₅O₂ in hafnia's polar orthorhombic form, with Hf and Zr in alternate (001) planes", "formula": "HfZrO4", "space_group": "Pc", "defect": "La on a site of Hf next to N on a site of O", "symbol": "La_Hf–N_O", "level": "(0/-1)", "lies_on": "site 4 of O's 4 kinds (2 Hf and 2 Zr at a mean 2.19 Å in the crystal)", "series": ["Capture at the levels of La_Hf–N_O in Hf₀.₅Zr₀.₅O₂ in hafnia's polar orthorhombic form, with Hf and Zr in alternate (001) planes", "Capture at the (0/-1) level of La_Hf in Hf₀.₅Zr₀.₅O₂ in hafnia's polar orthorhombic form, with Hf and Zr in alternate (001) planes, alone and with a neighbouring defect", "Capture at the (0/-1) level of N_O in Hf₀.₅Zr₀.₅O₂ in hafnia's polar orthorhombic form, with Hf and Zr in alternate (001) planes, alone and with a neighbouring defect"], "method": "Every value is calculated by DFT, and not measured, in our plane-wave PAW DFT code. Each is under its method's name: the screened hybrid HSE06; DD-r²SCAN, which is r²SCAN with a share of 1/ε∞ = 0.205 of unscreened exact exchange; the middle-range hybrid HISS; or plain r²SCAN, whose gap is too narrow. The cell has 144 sites, on r²SCAN's lattice, with one mean-value k-point and smooth cutoffs centred on 510 eV (HSE06 and HISS) and 540 eV (DD-r²SCAN and r²SCAN). Each charge's start came from a search of many sites, shapes and spins in r²SCAN and HSE06, on an earlier build. HSE06 relaxed those starts. To find two states that a downhill path joins, one charge's structure is then given the other charge and relaxed. Each method relaxed both states at those spins, and followed each along the line through the minima, with closed shells kept unpolarised. Lower electronic states were searched for at both minima's structures, and not at the other points. The points take a looser SCF tolerance than the default, which moved a test's energy by under 0.2 meV. Where the carrier leaves its orbital on the defect, the difference of the two curves is extended as a straight line. Levels have Kumagai and Oba's correction (Phys. Rev. B 89, 195205), and count from that method's own band edges. The ions beyond the cell are added, as a second vibration that a point charge displaces, to the relaxation energies, Huang–Rhys factors, light, barriers and cross-sections. Cross-sections follow Alkauskas, Yan and Van de Walle (Phys. Rev. B 90, 075202), on each method's anharmonic curves. All take HSE06's electron–phonon coupling with the bands within 26 meV of the edge, uncorrected for the cell's charge, and a point charge's Sommerfeld factor at HSE06's harmonic mean mass. That analysis is by our own code. There is no spin–orbit coupling, dispersion term, vibrational entropy or narrowing of the gap by vibrations.", "lab_check": {"result": "This kind missed most of the marks that were set before it was compared with measurements. Only its levels passed. The figures are HSE06's, mostly for Si, Ge and GaN, and no gate oxide or silicon nitride was checked.", "levels": "Passed in HSE06 and DD-r²SCAN, and missed in the other two. 55 of 57 were found, and missed by 0.13 eV on average (10% of the gap), and by up to 0.67. DD-r²SCAN's missed by 0.13, HISS's by 0.18 and r²SCAN's by 0.28. Differences within a host missed by 0.14 eV, which is 90% of their mean size, though those over 0.2 eV had the right sign in 93% of pairs. The only three in oxides (Ga₂O₃ and ZnO) were all about 0.4 eV too shallow (34 to 71% of their depth). HSE06's gaps of GaN and AlN are 8% too narrow, and the other hybrids' 5 to 16% too wide. Oxides' gaps may be further off.", "relaxation_energies": "Missed. 20 were too large by 0.17 eV on average (53% of the measured mean), as an offset and not a factor, and the other hybrids' were larger still. In GaN about 0.07 eV of that comes from how the measured ones are defined. Changes within a host were good to 28%, and those over 0.1 eV had the right sign in 96% of pairs. Ten phonon energies were 37% too low, largely as they leave out the ions beyond the cell.", "light": "Missed. All 16 energies were too low, by 0.45 eV on average (17%; DD-r²SCAN's missed by 12% and HISS's by 11%) and by up to 1.3 in ZnO, though changes over 0.2 eV within a host all had the right sign. Ten widths in GaN were within 11% on average, but their order was unreliable.", "cross_sections": "Missed badly. 30 of 44 got a value. The 16 that release under three times their relaxation energy were off by a median factor of 10, and by up to 10⁵. The other 14 were off by a median factor of about 6,000, and by up to 10¹⁰ or more, nearly all too low, as were all 7 at attractive centres.", "barriers": "Missed. The cross-sections' own had a value for only 11, which missed by 0.02 eV on average, or as much as their size. Of the 16 classical barriers on the curves, 8 were under 0.1 eV, and the rest were 0.12 to 2.3 eV. So a high barrier or a small cross-section here doesn't show that the real capture is slow."}, "known_error": "A random sample, of 69 levels of 25 defects, was repeated in HSE06 in a cell about twice as large, at one k-point. In gaps over 2 eV the levels moved by 0.3% of the gap on average, the relaxation energies by 1.5% of their mean and the barriers by 5% of theirs. In narrower gaps those were 1.3%, 7% and 27%, the last mostly in a few cases. Cross-sections typically moved under twofold, but at worst by over 10⁵ (in Ge). By the later, fuller set of those repeats, about one in nine distances between the minima, and one in seven Huang–Rhys factors, moved by 10% or more. Searching 26 crossings in all coordinates changed their barriers by about 20% of their mean, and lowered 5 by over 0.1 eV. In a small cell, VASP's HSE06 repeated 172 sums of the two relaxation energies to 0.3% of their mean in the wider gaps, and to 0.5% in the narrower. In one more it ended in another electronic state, and was 55% higher. A barrier that rests on an extended curve is rough. Searching 61 defects again, with three times the random moves, found a lower state at 7 of their 183 stable charges (4%).", "definitions": "Q is the mass-weighted distance along the straight line from the higher charge's minimum (x = 0) to the lower's (x = 1). A charge's relaxation energy is its energy at the other's structure above its own minimum. Its phonon energy is from the cell's curvature along Q about that minimum, and its Huang–Rhys factor counts the phonons in its relaxation. A barrier on the curves is the least classical energy at which the two states meet, with the carrier at its band's edge. Tunnelling or a crossing off the line can make a real activation energy far lower, and a repulsive centre's field adds to it. Marcus's is (released − λ)²/4λ, for the mean relaxation energy λ, where the two are within twofold. A capture is inverted if it releases more than the final charge's relaxation energy. Light's energies are vertical ones, between the level and that band's edge. They're given where they lie in the gap and both charges keep the carrier on the defect, and don't show that it glows. A width is at half height, for a Gaussian. It takes one vibration along the line for all those in the cell, and so is narrower than they would give wherever soft and stiff ones both take part. A cross-section is for direct capture by many phonons alone, into one final structure, and is the coefficient over √(3kT/m), with the density-of-states mass. It leaves out capture through excited or hydrogen-like states, other vibrations, Auger capture and light, so a real one can be far larger. The carrier is taken to be in its band, though many oxides trap holes by themselves. A host's atom between the sites, with an empty site beside it, has sometimes just swung aside by about 1 Å, with its bonds whole. A small v is a vacancy.", "notes_with_values_in_HSE06_unless_they_name_another_method": ["In this host HSE06 traps a hole with no defect, about 0.35 eV from its band's edge. So a defect binds one only by as much as its level is deeper than that.", "Some of these results are doubtful; see the notes after them."], "band_gap_eV": {"HSE06": 5.62, "DD-r²SCAN": 6.33, "HISS": 6.49, "r²SCAN": 4.47}, "level_above_valence_band_eV": {"HSE06": 2.52, "DD-r²SCAN": 2.71, "HISS": 3.04, "r²SCAN": 1.59}, "distance_between_the_minima_u½Å": {"HSE06": 4.38, "DD-r²SCAN": 4.45, "HISS": 4.53, "r²SCAN": 4.46}, "longest_move_of_an_atom_Å": {"HSE06": 0.43, "DD-r²SCAN": 0.43, "HISS": 0.44, "r²SCAN": 0.43}, "part_of_each_relaxation_energy_from_ions_beyond_the_cell_eV": 0.29, "states": [{"charge": 0, "net_spin_μB": 0, "structure_in_HSE06": "One La lies on a 7-fold site of Hf, with 7 O at 2.27 to 2.79 Å and 1 N at 2.50 Å. One N lies 0.69 Å from a 4-fold site of O, with 1 O at 1.49 Å, 2 Zr at 2.13 to 2.39 Å, 1 Hf at 2.14 Å and 1 La at 2.50 Å. Those two atoms are 2.50 Å apart.", "relaxation_energy_eV": {"HSE06": 2.51, "DD-r²SCAN": 2.55, "HISS": 2.88, "r²SCAN": 1.91}, "phonon_energy_meV": {"HSE06": 54, "DD-r²SCAN": 53, "HISS": 56, "r²SCAN": 48}, "Huang_Rhys_factor": {"HSE06": 45.0, "DD-r²SCAN": 46.0, "HISS": 49.0, "r²SCAN": 37.0}}, {"charge": -1, "net_spin_μB": 1, "structure_in_HSE06": "One La lies on a 7-fold site of Hf, with 7 O at 2.24 to 2.96 Å and 1 N at 2.31 Å. One N lies on a 4-fold site of O, with 2 Zr at 2.13 to 2.22 Å, 1 Hf at 2.18 Å, 4 O at 2.28 to 2.75 Å and 1 La at 2.31 Å. Those two atoms are 2.31 Å apart.", "relaxation_is_a_rough_one_from_an_extended_curve_in": "r²SCAN", "relaxation_energy_eV": {"HSE06": 3.3, "DD-r²SCAN": 3.53, "HISS": 3.67, "r²SCAN": 3.42}, "phonon_energy_meV": {"HSE06": 36, "DD-r²SCAN": 36, "HISS": 37, "r²SCAN": 34}, "Huang_Rhys_factor": {"HSE06": 87.0, "DD-r²SCAN": 93.0, "HISS": 95.0, "r²SCAN": 96.0}}], "electron_capture": {"reaction": "La_Hf–N_O(0) + e⁻ → La_Hf–N_O(-1)", "centre": "neutral", "energy_released_eV": {"HSE06": 3.09, "DD-r²SCAN": 3.62, "HISS": 3.46, "r²SCAN": 2.88}, "barrier_rests_on_an_extended_curve_in": "HSE06, DD-r²SCAN, HISS and r²SCAN", "barrier_on_the_curves_eV": {"HSE06": 0.04, "DD-r²SCAN": 0.01, "HISS": 0.04, "r²SCAN": 0.03}, "Marcus's_barrier_eV": {"HSE06": 0.0, "DD-r²SCAN": 0.03, "HISS": 0.0, "r²SCAN": 0.0}, "emitted_light_eV": {"DD-r²SCAN": 0.09}, "absorbed_light_that_frees_the_carrier_eV": {"HSE06": 5.6, "DD-r²SCAN": 6.17, "HISS": 6.33}, "direct_multiphonon_cross_section_at_300_K_cm²": {"HSE06": 6.7e-16, "DD-r²SCAN": 1.7e-15, "HISS": 5.3e-16, "r²SCAN": 8.8e-16}, "its_range_among_the_hybrids_in_decades": 0.5, "in_HSE06": {"coupling_eV_per_u½Å": 0.0081, "coupling_taken_at": "La_Hf–N_O(-1)", "Sommerfeld_factor_at_300_K": 1.0, "coefficient_at_300_K_cm³_per_s": 5.9e-09, "cross_section_cm²": {"150 K": 8.3e-16, "450 K": 6.1e-16}, "its_activation_energy_near_300_K_eV": -0.01}}, "hole_capture": {"reaction": "La_Hf–N_O(-1) + h⁺ → La_Hf–N_O(0)", "centre": "attractive", "energy_released_eV": {"HSE06": 2.52, "DD-r²SCAN": 2.71, "HISS": 3.04, "r²SCAN": 1.59}, "barrier_on_the_curves_eV": {"HSE06": 0.0, "DD-r²SCAN": 0.01, "HISS": 0.01, "r²SCAN": 0.05}, "Marcus's_barrier_eV": {"HSE06": 0.01, "DD-r²SCAN": 0.01, "HISS": 0.0, "r²SCAN": 0.11}, "emitted_light_eV": {"DD-r²SCAN": 0.16, "HISS": 0.16}, "absorbed_light_that_frees_the_carrier_eV": {"DD-r²SCAN": 6.24}, "doubts_on_the_cross_section": "The coupling along the line is very weak, as it is where symmetry forbids it, so other vibrations, or a band just past the edge, may carry the capture. The coupling was taken at a minimum beyond the stretch over which the curves follow one orbital, so it may be another orbital's. An attractive centre often captures much faster through its hydrogen-like states.", "direct_multiphonon_cross_section_at_300_K_cm²": {"HSE06": 2.4e-15, "DD-r²SCAN": 1.9e-15, "HISS": 1.9e-15, "r²SCAN": 7.2e-16}, "its_range_among_the_hybrids_in_decades": 0.1, "in_HSE06": {"coupling_eV_per_u½Å": 0.0019, "coupling_taken_at": "La_Hf–N_O(0)", "Sommerfeld_factor_at_300_K": 9.0, "coefficient_at_300_K_cm³_per_s": 1.8e-08, "cross_section_cm²": {"150 K": 5.2e-15, "450 K": 1.5e-15}, "its_activation_energy_near_300_K_eV": -0.03}}, "agreement_between_methods": {"the_level_lies": {"in the gap's lower half": "HSE06, DD-r²SCAN, HISS and r²SCAN"}, "the_lower_barrier_on_the_curves_is": {"neither, within 0.05 eV or both too high": "HSE06, DD-r²SCAN, HISS and r²SCAN"}, "the_electron's_capture_is": {"not inverted": "HSE06, HISS and r²SCAN", "inverted": "DD-r²SCAN"}, "the_hole's_capture_is": {"inverted": "HSE06, DD-r²SCAN and HISS", "not inverted": "r²SCAN"}, "range_of_λ_among_the_hybrids_as_percent_of_its_mean": 12}, "atoms_in_HSE06": {"orbital_that_takes_the_carrier": "By Löwdin's projections at x = 0.5 and one k-point, which can make like atoms differ, it has 48% on N1 (mostly p), 26% on O1 (mostly p) and 8% on La1 (mostly d), and 1% on the half of the atoms that is furthest from the defect.", "bonds_and_near_distances_that_change_most_Å_from_0_to_-1": ["O1–N1 1.493 → 2.278", "Zr4–O1 2.409 → 2.017", "Zr1–O11 2.729 → 3.044", "La1–N1 2.501 → 2.309", "Zr2–N1 2.392 → 2.223", "O10–La1 2.795 → 2.956"], "columns": "atom | place at x = 0, in Å from the defect's middle | move to x = 1, in Å | moments at x = 0 and 1, in μB | Bader charges likewise", "nearest_atoms": ["La1 | 0.70 0.81 -0.65 | 0.05 0.06 -0.09 | 0.00 0.10 | 2.19 2.16", "N1 | -0.70 -0.81 0.65 | 0.04 0.41 -0.06 | 0.00 0.62 | -1.01 -1.31", "O1 | -1.24 -2.13 1.09 | -0.03 -0.42 -0.06 | 0.00 0.13 | -0.99 -1.31", "Zr1 | 0.76 -1.65 1.94 | -0.17 0.05 -0.12 | 0.00 0.02 | 2.67 2.69", "Hf1 | -1.91 -1.56 -0.95 | 0.08 -0.02 0.12 | 0.00 0.01 | 2.71 2.74", "O2 | -0.11 2.66 -1.67 | -0.02 0.04 -0.01 | 0.00 0.00 | -1.35 -1.36", "O3 | 1.47 1.84 1.33 | -0.01 0.02 -0.02 | 0.00 0.00 | -1.35 -1.35", "Zr2 | -2.13 0.75 1.76 | 0.00 0.04 -0.01 | 0.00 0.02 | 2.71 2.71", "O4 | 2.63 1.91 -1.61 | 0.05 0.00 -0.02 | 0.00 0.02 | -1.36 -1.36", "O5 | -0.86 -0.28 -2.15 | 0.01 -0.03 0.00 | 0.00 0.00 | -1.37 -1.37", "O6 | 1.99 -0.66 -2.10 | 0.02 -0.01 -0.03 | 0.00 0.00 | -1.39 -1.39", "O7 | 2.23 -0.59 0.62 | -0.03 -0.01 -0.04 | 0.00 0.00 | -1.38 -1.37", "O8 | -0.69 -0.14 3.09 | -0.05 -0.03 0.00 | 0.00 0.01 | -1.38 -1.38", "O9 | -3.23 -0.54 0.42 | 0.01 -0.03 0.04 | 0.00 0.01 | -1.38 -1.38", "O10 | -1.12 2.30 0.86 | -0.04 0.12 0.04 | 0.00 0.01 | -1.40 -1.39", "Zr3 | 0.51 3.52 1.79 | -0.01 0.01 -0.01 | 0.00 0.00 | 2.73 2.72", "Zr4 | -2.17 -4.24 1.77 | 0.04 0.01 -0.03 | 0.00 0.01 | 2.74 2.73", "O11 | 2.50 -3.13 3.43 | 0.06 -0.07 0.08 | 0.00 0.00 | -1.40 -1.39"]}, "curves_in_HSE06": {"columns": "x | Q in u½Å | the cell's energy in eV above its own minimum, of La_Hf–N_O(0) | of La_Hf–N_O(-1). Brackets mark a point that the curve leaves out, as one charge's electrons are changing their state there or before it, and a dash one that wasn't obtained.", "points": ["-0.48 | -2.12 | 2.662 | –", "-0.38 | -1.67 | 1.449 | –", "-0.27 | -1.19 | 0.631 | –", "-0.18 | -0.80 | 0.260 | (3.349)", "0.00 | 0.00 | 0.000 | (3.009)", "0.25 | 1.10 | 0.299 | 1.880", "0.50 | 2.19 | 0.928 | 0.780", "0.75 | 3.29 | 1.615 | 0.183", "1.00 | 4.38 | 2.221 | 0.000", "1.22 | 5.33 | 2.714 | 0.138", "1.45 | 6.35 | 3.364 | 0.624", "1.66 | 7.27 | 4.217 | 1.428", "1.86 | 8.17 | (5.419) | 2.628"]}, "host_crystal": {"primitive_cell_Å": ["0.0000 5.0511 0.0000", "-0.0077 0.0000 5.0781", "5.2654 0.0000 -0.0080"], "supercell_matrix": [[-2, 1, -1], [1, -2, -1], [-1, -2, 1]], "nearest_image_Å": 12.5, "means_over_directions_in_r²SCAN": {"optical_permittivity": 4.88, "static_permittivity": 23.6, "mean_longitudinal_optical_phonon_meV": 83}, "masses_of_one_band_and_valley_in_HSE06": {"electron": {"density_of_states": 1.8, "harmonic_mean": 1.8}, "hole": {"density_of_states": 2.5, "harmonic_mean": 1.7}}}, "notes_on_the_results": {"notes_with_values_in_HSE06_unless_they_name_another_method": ["At the other charge's structure La_Hf–N_O(0) has a lower electronic state than the one whose values are given: by 0.13 eV in HSE06 (net spin 0 μB), 0.25 eV in DD-r²SCAN (net spin 0 μB), 0.25 eV in HISS (net spin 0 μB) and 0.12 eV in r²SCAN (net spin 2 μB).", "This La_Hf–N_O(-1) lies 0.02 eV above the lowest that was found at that charge. The level between the two charges' lowest states is at 2.50 eV from the valence band's edge.", "La_Hf–N_O(-1) is never the lowest charge (a negative U), by at least 0.18 eV: 0 and -2 are equal at 2.33 eV from the valence band's edge, though their lowest states and its own aren't all on one kind of site.", "In the search for starts this pair at -1 lay above its separated parts at every Fermi level, so there it isn't bound, and would last only while they can't move.", "In HSE06, DD-r²SCAN and HISS the carrier changes its orbital on the defect between the minima. The curves keep to one orbital, so barriers beyond that change are less sure."]}, "run_times": ["HSE06 relaxation and search for lower electronic states in our DFT code, 3 runs (144 atoms): 28 to 43 s each on one H100.", "HSE06 in our DFT code: both charges' relaxations, the points of both curves, and the searches for lower electronic states (144 atoms): 293 s on one H100.", "HSE06 relaxation of the perfect supercell, and band edges in the primitive cell, in our DFT code (144 atoms): 24 s on one H200.", "HSE06 electron–phonon couplings with the band edges in our DFT code (144 atoms): 142 s on one H100.", "DD-r²SCAN in our DFT code: both charges' relaxations, the points of both curves, and the searches for lower electronic states (144 atoms): 298 s on one H100.", "DD-r²SCAN relaxation of the perfect supercell, and band edges in the primitive cell, in our DFT code (144 atoms): 24 s on one H200.", "HISS in our DFT code: both charges' relaxations, the points of both curves, and the searches for lower electronic states (144 atoms): 360 s on one H100.", "HISS relaxation of the perfect supercell, and band edges in the primitive cell, in our DFT code (144 atoms): 34 s on one H200.", "r²SCAN in our DFT code: both charges' relaxations, the points of both curves, and the searches for lower electronic states (144 atoms): 1,333 s on 32 vCPUs (AMD EPYC 9755).", "r²SCAN relaxation of the perfect supercell, and band edges in the primitive cell, in our DFT code (144 atoms): 17 s on 32 vCPUs (AMD EPYC)."]}